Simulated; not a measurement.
{"formula": "Y2Pt3ZnGe4", "space_group": "P-4m2", "property": "orbital make-up of the electronic states", "method": {"name": "r²SCAN, with Löwdin's projections of the states", "program": "our DFT code", "known_error": "In our tests on 61 crystals, our DFT code and VASP agreed within 0.05 eV on a centre and 1 point on a share nine times in ten, but another choice of orbitals often changes a share by 10 to 60% of itself, and typically moves a centre by 0.1 eV, or by 0.3 for an early metal's d and 0.7 for a metal's p."}, "notes": ["Our DFT code projects the states on free atoms' orbitals, made orthogonal by Löwdin's method, and our own script averages over energy, so counts and shares are approximate.", "A shell's centre is the mean energy of the middle 80% of its filled states, over all its element's atoms, and its marks are the means around their 10% and 90% points. Its count includes its share of the bonds, so a formally empty shell has one too.", "In our tests against measurement (in arXiv:1505.05245 and arXiv:2007.11150), r²SCAN put the d states of Zn and Cd 1.6 to 3.2 eV too high.", "Energies are from the Fermi level, and states are counted down to −12 eV, or −17 for Y 4d, Zn 3d, Ge 4s and Ge 4p. A shell may have gaps between its marks, so its centre is a mean and needn't be a level. Weight in a distant band can pull a mark far out, and the centre too.", "Densities of states are of both spins, and are converged to about 5%, except beside narrow peaks and in dips. Those at the Fermi level are averaged over about 0.1 eV, so beside a steep edge they take in its tail.", "The rest of the states lies in shells that aren't named, such as most elements' outer s, or in no orbital, as between the atoms. Most metals' empty p shells aren't projected on, so their neighbours' counts and shares take in part of that weight.", "The d shell of Y is wide enough to take in part of the neighbours' states, so its weight in the filled states and at the Fermi level can be too high.", "These states are calculated without spin–orbit coupling, which would split Pt 5d."], "values": {"filled_shells": {"Y 4d": {"electrons_per_atom": 2.1, "centre_eV": -2.72, "lower_mark_eV": -8.1, "upper_mark_eV": -0.4}, "Pt 5d": {"electrons_per_atom": 9.0, "centre_eV": -4.06, "lower_mark_eV": -6.0, "upper_mark_eV": -1.9}, "Zn 3d": {"electrons_per_atom": 9.9, "centre_eV": -7.77, "lower_mark_eV": -7.9, "upper_mark_eV": -7.4}, "Ge 4s": {"electrons_per_atom": 1.4, "centre_eV": -9.33, "lower_mark_eV": -11.6, "upper_mark_eV": -2.9}, "Ge 4p": {"electrons_per_atom": 3.0, "centre_eV": -3.92, "lower_mark_eV": -7.4, "upper_mark_eV": -0.8}}, "states_at_the_fermi_level_per_eV_per_atom": 0.27, "mean_states_per_eV_per_atom_in_ranges_from_the_fermi_level": {"−1.5 to 0 eV": 0.47, "−0.3 to 0 eV": 0.36, "0 to 0.3 eV": 0.28, "0 to 1.5 eV": 0.27}, "shares_at_the_fermi_level_percent": {"Ge 4p": 37, "Y 4d": 26, "Pt 5d": 20, "Ge 4s": 5, "the rest": 11}, "states_at_the_fermi_level_per_eV_per_atom_of_its_element": {"Y 4d": 0.35, "Pt 5d": 0.18, "Zn 3d": 0.011, "Ge 4s": 0.037, "Ge 4p": 0.25}}, "structure": {"cell": {"a": 4.136, "c": 10.714}, "sites": [["Y", "2g", 0, 0.5, 0.2412], ["Pt", "1a", 0, 0, 0], ["Pt", "2g", 0, 0.5, 0.6339], ["Zn", "1b", 0.5, 0.5, 0], ["Ge", "1c", 0.5, 0.5, 0.5], ["Ge", "1d", 0, 0, 0.5], ["Ge", "2g", 0, 0.5, 0.8608]], "relaxed_in": "r²SCAN", "starting_structure": "a calculated one from the Alexandria database"}, "ground_state": {"method": "r²SCAN", "program": "our DFT code", "energy_above_hull_meV_per_atom": 18, "magnetic_order": "none"}, "notes_on_the_results": {"notes": ["Within 1.5 eV of the Fermi level the density of states, per eV and atom and averaged over about 0.1 eV, is highest (0.55) at the lower end of that range. Within 1.5 eV of the Fermi level it is lowest (0.18) at +1.35 eV."]}, "run_times": {"this_property": ["Our DFT code, r²SCAN single point with density of states (10 atoms, 324 k-points, 1,536-point k-mesh for the density of states): 32 s on 16 vCPUs (AMD EPYC)."]}}